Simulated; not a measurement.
{"formula": "Rb3ThCl7", "space_group": "Cm", "property": "orbital make-up of the electronic states", "method": {"name": "r²SCAN+rVV10, with Löwdin's projections of the states", "program": "our DFT code", "known_error": "In our tests on 61 crystals, our DFT code and VASP agreed within 0.05 eV on a centre and 1 point on a share nine times in ten, but another choice of orbitals often changes a share by 10 to 60% of itself, and typically moves a centre by 0.1 eV, or by 0.3 for an early metal's d and 0.7 for a metal's p."}, "notes": ["Our DFT code projects the states on free atoms' orbitals, made orthogonal by Löwdin's method, and our own script averages over energy, so counts and shares are approximate.", "A shell's centre is the mean energy of the middle 80% of its filled states, over all its element's atoms, and its marks are the means around their 10% and 90% points. Its count includes its share of the bonds, so a formally empty shell has one too.", "Energies are from the valence-band top, and states are counted down to −12 eV, or −17 for Rb 4p, Th 6d and Cl 3p. A shell may have gaps between its marks, so its centre is a mean and needn't be a level. Weight in a distant band can pull a mark far out, and the centre too.", "The shares of the highest filled and the lowest empty state are means over any states that are degenerate with them. Those within 0.3 eV can differ, since a flatter band nearby can outweigh that state.", "In reality the 5f states of Th are much changed by spin–orbit coupling and by correlation, which are left out, so their figures are only a rough guide.", "The rest of the states lies in shells that aren't named, such as most elements' outer s, or in no orbital, as between the atoms. Most metals' empty p shells aren't projected on, so their neighbours' counts and shares take in part of that weight.", "The d shell of Th is wide enough to take in part of the neighbours' states, so its weight in the filled states can be too high.", "The f shell of Th is empty in the free atom, so its count is mixed in from other states, and its weight in the filled states depends much on the projection.", "r²SCAN puts the empty f levels of Th too low, so their share of the lowest empty states can be too high.", "These states are calculated without spin–orbit coupling, which would split Rb 4p, Th 5f and Th 6d.", "The remaining notes are on the crystal's structure and ground state.", "The gap of a halide in r²SCAN+rVV10 is typically 25 to 35% too narrow, by our tests.", "With spin–orbit coupling a gap in r²SCAN+rVV10 is usually too narrow, so it needn't be nearer the real one than the gap without."], "values": {"filled_shells": {"Rb 4p": {"electrons_per_atom": 6.0, "centre_eV": -8.9, "lower_mark_eV": -9.0, "upper_mark_eV": -8.8}, "Th 6d": {"electrons_per_atom": 2.0, "centre_eV": null, "lower_mark_eV": null, "upper_mark_eV": -2.0}, "Th 5f": {"electrons_per_atom": 0.6, "centre_eV": -1.42, "lower_mark_eV": -1.8, "upper_mark_eV": -0.9}, "Cl 3p": {"electrons_per_atom": 5.5, "centre_eV": -1.5, "lower_mark_eV": -2.5, "upper_mark_eV": -0.5}}, "shares_within_0.3_eV_of_the_valence_band_top_percent": {"Cl 3p": 99, "the rest": 1}, "shares_within_0.3_eV_of_the_conduction_band_bottom_percent": {"Th 5f": 92, "Cl 3p": 3, "Th 6d": 1, "the rest": 3}, "shares_of_the_highest_filled_state_percent": {"Cl 3p": 99, "the rest": 1}, "shares_of_the_lowest_empty_state_percent": {"Th 5f": 91, "Cl 3p": 2, "the rest": 7}}, "structure": {"cell": {"a": 11.016, "b": 10.025, "c": 8.445, "beta": 126.85}, "sites": [["Rb", "2a", 0, 0, 0], ["Rb", "4b", 0.0104, 0.2783, 0.5966], ["Th", "2a", 0.5585, 0, 0.1489], ["Cl", "2a", 0.3655, 0, 0.2493], ["Cl", "2a", 0.7038, 0, 0.9782], ["Cl", "2a", 0.8523, 0, 0.5187], ["Cl", "4b", 0.1225, 0.2461, 0.3108], ["Cl", "4b", 0.364, 0.1715, 0.8404]], "relaxed_in": "r²SCAN+rVV10", "starting_structure": "a calculated one from the Alexandria database"}, "ground_state": {"method": "r²SCAN+rVV10", "program": "our DFT code", "energy_above_hull_meV_per_atom": 50, "magnetic_order": "none"}, "notes_on_the_results": {"notes": ["Part of Th 6d lies far down, among the s bands, which pull its lower mark down to −13.7 eV, and can pull its centre too, which comes out at −4.11 eV, so neither is given as a value.", "The highest energy at which Rb 4p holds most of the states is −8.75 eV, and the next band begins 5.75 eV above that."]}, "run_times": {"this_property": ["Our DFT code, r²SCAN+rVV10 single point with density of states (11 atoms, 4×4×4 k-mesh, 9×9×9 k-mesh for the density of states): 2.0 min on 16 vCPUs (Intel Xeon)."]}}